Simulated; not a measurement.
{"formula": "CsScGeS4", "space_group": "P2_1/m", "property": "refractive index and optical absorption", "method": {"name": "r²SCAN+rVV10 by independent particles, moved to HSE06's gap, without excitons, local fields, phonons or spin–orbit coupling", "program": "dft", "known_error": "In our tests on 54 crystals with direct gaps over 1.2 eV, it missed the refractive index measured below the gap by 3% on average, while Abbe numbers were about a quarter too high, and absorption near the edge was often only half the measured."}, "notes": ["The onsets share the error of HSE06's gap. In our tests on 150 semiconductors to which it gave 1 to 4 eV, HSE06 missed the measured gap by 0.3 eV on average, and was up to about 1 eV too narrow in ionic ones.", "Coordinates of k are in the reciprocal axes of the conventional cell.", "The remaining notes are on the crystal's structure and ground state.", "The gap in r²SCAN+rVV10 is typically 20 to 30% too narrow, by our tests."], "values": {"refractive_index_at_long_wavelengths": 2.25, "electronic_permittivity": 5.06, "refractive_index_at_589_nm": 2.36, "refractive_index_at_589_nm_by_polarisation": {"at 32° from c": 2.29, "along b": 2.34, "at 13° from a": 2.45}, "birefringence_at_long_wavelengths": 0.12, "birefringence_at_589_nm": 0.156, "abbe_number": null, "onset_of_direct_absorption_at_1_per_μm_eV": 3.11, "onset_above_band_gap_eV": 0.39, "onset_of_direct_absorption_at_10_per_μm_eV": 3.82, "direct_absorption_at_589_nm_per_μm": 0, "efficiency_of_an_ideal_solar_cell_0.5_μm_thick_by_direct_absorption_percent": 3.0}, "structure": {"cell": {"a": 6.197, "b": 6.672, "c": 9.29, "beta": 109.74}, "sites": [["Cs", "2e", 0.2533, 0.25, 0.4466], ["Sc", "2e", 0.2832, 0.25, 0.9548], ["Ge", "2e", 0.7272, 0.25, 0.8464], ["S", "2e", 0.9282, 0.25, 0.694], ["S", "2e", 0.9727, 0.25, 0.0776], ["S", "4f", 0.4815, -0.0037, 0.8149]], "relaxed_in": "r²SCAN+rVV10", "starting_structure": "a calculated one from the Alexandria database"}, "ground_state": {"method": "r²SCAN+rVV10", "program": "dft", "energy_above_hull_meV_per_atom": 36, "magnetic_order": "none"}, "notes_on_the_results": {"notes": ["Every transition is moved up by 0.74 eV, which makes the least direct gap 2.73 eV, as in HSE06. That is also its band gap, to within 0.02 eV.", "The transition across r²SCAN+rVV10's least direct gap, at the zone-boundary point k = (0.5, 0, −0.5), is forbidden or nearly so: its Kane energy 2|p|²/m is under 0.01 eV. The first transition at that point whose mean Kane energy is 1 eV or more lies 1.48 eV higher.", "Direct absorption that is under 1 per μm, but can still matter in a thick piece, begins at the least direct gap of 2.73 eV.", "Some polarisation reaches 1 per μm at 3.08 eV, and at 3.63 eV all of them do, a spread of 0.55 eV. The first polarisation lies along b and the last at 31° from c, 90° apart.", "Up to 10 eV, the mean ε₂, smoothed by 0.1 eV, has peaks of 5.2 at 4.4 eV, 5.9 at 5.8 eV and 6.7 at 7.0 eV.", "The mean index rises by 0.0951 from 656 to 486 nm, for an Abbe number of 14.3, which doesn't count, since the crystal absorbs at or near those wavelengths.", "Sunlight (AM1.5G) offers 3.8 mA/cm² above the band gap of 2.72 eV, of which a film 500 nm thick on a mirror, with no reflection at its front, absorbs 1.4. With only the radiative loss of a perfect absorber with that gap, a film's efficiency would be 3.0%."]}, "run_times": {"this_property": ["HSE06 single point with band energies (14 atoms, 24 k-points, bands at 3 k-points): 31 s on 16 vCPUs (Intel Xeon).", "r²SCAN+rVV10 single point with independent-particle optics (14 atoms, 54 k-points, 134 bands, k·p interpolation between the k-points): 2.1 min on 4 vCPUs (Intel Xeon).", "r²SCAN+rVV10 single point with independent-particle optics (14 atoms, 54 k-points, 1 k-point for the optics, 35 empty bands): 60 s on 4 vCPUs (Intel Xeon).", "Together these used 21 vCPU-minutes."]}}